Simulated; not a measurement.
{"formula": "RbKTl2O2", "space_group": "Cm", "property": "refractive index and optical absorption", "method": {"name": "r²SCAN by independent particles, moved to HSE06's gap, without excitons, local fields, phonons or spin–orbit coupling", "program": "dft", "known_error": "In our tests on 54 crystals with direct gaps over 1.2 eV, it missed the refractive index measured below the gap by 3% on average, while Abbe numbers were about a quarter too high, and absorption near the edge was often only half the measured."}, "notes": ["If p, d or f levels of Tl form a band edge, spin–orbit coupling mixes them, which can brighten a weak or forbidden transition, though not one that parity forbids, and can shrink the spread between polarisations.", "The onsets share the error of HSE06's gap. In our tests on 150 semiconductors to which it gave 1 to 4 eV, HSE06 missed the measured gap by 0.3 eV on average, and was up to about 1 eV too narrow in ionic ones.", "Coordinates of k are in the reciprocal axes of the conventional cell.", "The remaining notes are on the crystal's structure and ground state.", "The gap in r²SCAN is typically 20 to 30% too narrow, by our tests."], "values": {"refractive_index_at_long_wavelengths": 2.16, "electronic_permittivity": 4.67, "refractive_index_at_589_nm": 2.34, "refractive_index_at_589_nm_by_polarisation": {"at 10° from c": 2.31, "at 27° from a": 2.35, "along b": 2.37}, "birefringence_at_long_wavelengths": 0.07, "birefringence_at_589_nm": 0.059, "abbe_number": null, "onset_of_direct_absorption_at_1_per_μm_eV": 2.58, "onset_above_band_gap_eV": 0.66, "onset_of_direct_absorption_at_10_per_μm_eV": 3.25, "direct_absorption_at_589_nm_per_μm": 0, "efficiency_of_an_ideal_solar_cell_0.5_μm_thick_by_direct_absorption_percent": 7.5}, "structure": {"cell": {"a": 13.361, "b": 3.657, "c": 6.336, "beta": 106.65}, "sites": [["Rb", "2a", 0, 0, 0], ["K", "2a", 0.2564, 0, 0.6928], ["Tl", "2a", 0.48, 0, 0.491], ["Tl", "2a", 0.7635, 0, 0.1929], ["O", "2a", 0.3709, 0, 0.1298], ["O", "2a", 0.871, 0, 0.556]], "relaxed_in": "r²SCAN", "starting_structure": "a calculated one from the Open Quantum Materials Database"}, "ground_state": {"method": "r²SCAN", "program": "dft", "energy_above_hull_meV_per_atom": 4, "magnetic_order": "none"}, "notes_on_the_results": {"notes": ["Every transition is moved up by 0.52 eV, which makes the least direct gap 2.56 eV, as in HSE06. The band gap in HSE06 is 1.92 eV, and without phonons nothing is absorbed between the two.", "The transition across r²SCAN's least direct gap, at a point near k = (1.21, 0, −0.38), is weak: its Kane energy 2|p|²/m is 0.75 eV, as a mean over polarisations. The first transition at that point whose mean Kane energy is 1 eV or more lies 0.59 eV higher.", "Some polarisation reaches 1 per μm at 2.56 eV, and at 3.18 eV all of them do, a spread of 0.62 eV. The first polarisation lies nearly perpendicular to the bc plane and the last along b, 90° apart.", "Up to 10 eV, the mean ε₂, smoothed by 0.1 eV, has peaks of 6.3 at 4.0 eV and 5.6 at 5.3 eV.", "The mean index rises by 0.2364 from 656 to 486 nm, for an Abbe number of 5.7, which doesn't count, since the crystal absorbs at or near those wavelengths.", "Sunlight (AM1.5G) offers 16.5 mA/cm² above the band gap of 1.92 eV, of which a film 500 nm thick on a mirror, with no reflection at its front, absorbs 5.1 by direct transitions. With only the radiative loss of a perfect absorber with that gap, a film's efficiency would be 7.5%. With so indirect a gap a real film also absorbs with a phonon's help, as silicon does, and could be far more efficient."]}, "run_times": {"this_property": ["HSE06 single point with band energies (6 atoms, 80 k-points, bands at 6 k-points): 26 s on 16 vCPUs (Intel Xeon).", "r²SCAN single point with independent-particle optics (6 atoms, 135 k-points, 56 bands, k·p interpolation between the k-points): 32 s on 4 vCPUs (Intel Xeon).", "r²SCAN single point with independent-particle optics (6 atoms, 135 k-points, 1 k-point for the optics, 12 empty bands): 15 s on 4 vCPUs (Intel Xeon).", "Together these used 10 vCPU-minutes."]}}